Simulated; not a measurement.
{"formula": "EuPdGe", "space_group": "P2_1/c", "property": "magnetic ground state among collinear orders", "method": {"name": "r²SCAN", "program": "dft", "known_error": "On compounds whose moments are Eu's in our tests, it told rightly whether a magnet has a net moment or is an antiferromagnet in 40 of 65, gave a net moment to 25 of the 51 antiferromagnets, and gave moments to all 6 that have no magnetic order. Its competing phases and elements may have used one too. Put on one zero, their energies agreed within 0.13 meV per atom in nine of ten, but about one magnetic run in fifty ended in another state."}, "notes": ["The moments are spins alone, and a site's is that within a sphere whose radius is about 0.4 of its atom's shortest bond.", "A real form can lie above another if it is made at high pressure or temperature. DFT can also misrank two forms, as r²SCAN puts rutile above anatase, and hcp Co above bcc.", "r²SCAN puts Eu's filled 4f levels too high, which narrows the gap of a compound of divalent Eu or closes it, and its volume can be 5% too small.", "r²SCAN can choose the wrong magnetic order in a metal."], "caution": "Some of these results are doubtful; see the notes after them.", "structure": {"cell": {"a": 6.149, "b": 6.016, "c": 7.985, "beta": 116.93}, "sites": [["Eu", "4e", 0.2021, 0.1373, 0.379], ["Pd", "4e", 0.393, 0.6014, 0.3137], ["Ge", "4e", 0.2315, 0.6393, 0.5491]], "relaxed_in": "r²SCAN", "starting_structure": "a measured one from the Crystallography Open Database"}, "values": {"magnetic_order": "antiferromagnetic", "kind_of_order_is_decided_in_this_method": false, "net_moment_μB_per_formula_unit": 0.0, "site_moments_μB": {"Eu": [6.77, -6.77]}, "list_of_orders": [{"order": "the ground state's order (spins opposed in none of the Eu–Eu pairs at 3.67 Å, all at 3.85 Å and all at 4.12 Å)", "energy_meV_per_magnetic_atom": -0.9}, {"order": "parallel spins", "energy_meV_per_magnetic_atom": 0}, {"order": "spins opposed in none of the Eu–Eu pairs at 3.67 Å, half at 3.85 Å and all at 4.12 Å", "energy_meV_per_magnetic_atom": 1.1}, {"order": "spins opposed in none of the Eu–Eu pairs at 3.67 Å, half at 3.85 Å and none at 4.12 Å", "energy_meV_per_magnetic_atom": 1.4}, {"order": "spins opposed in all of the Eu–Eu pairs at 3.67 Å, half at 3.85 Å and all at 4.12 Å", "energy_meV_per_magnetic_atom": 2.9}]}, "measured": ["The measured magnetic order is antiferromagnetic, by magnetic susceptibility, at low temperature (Rocquefelte et al., Journal of Solid State Chemistry, 2007).", "A real order can be non-collinear, or repeat over a longer distance than any of the few arrangements that are calculated."], "ground_state": {"method": "r²SCAN", "program": "dft", "energy_above_hull_meV_per_atom": 26}, "notes_on_the_results": {"notes": ["By their coarse meshes of k-points, the list's energies can be several meV off.", "The crystal lies 26 meV per atom above another structure of this formula, one built by analogy with a form of EuAuGe, in space group Imm2.", "The magnetic order is undecided, since the lowest states are too close to rank with confidence. One of them has a net moment of 7.0 μB per formula unit, and the values are for another. Spins are parallel out to 3.67 Å, and opposed in all of the Eu–Eu pairs at 3.85 Å and in all at 4.12 Å. The spins form (100) layers 2.2 to 3.3 Å apart, two up and two down.", "This is the lowest state found from 13 collinear starts. The list's distances and energies, per Eu, are from rougher runs with fewer k-points, on the structure relaxed from parallel spins. With the full k-points, and relaxed only where that promised a gain, this state lies 0.7 meV per Eu below parallel spins. Relaxing this order promised next to no gain, so its structure is the one to which the parallel start relaxed. The list leaves out further states, from +2.0 up."]}}